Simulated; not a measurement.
{"formula": "Ba4PtAu", "space_group": "C2/c", "property": "plasma frequency and Fermi velocity", "method": {"name": "r²SCAN+rVV10", "program": "The DFT code and BoltzTraP2 26.3.1", "known_error": "In our tests on 28 metals, its plasma frequencies missed the measured ones by 13% in the median and were mostly too high, most of all in the magnets Fe and FeSn, at 1.7 and 2.6 times the measured."}, "notes": ["BoltzTraP2 interpolated the bands from 6311 irreducible k-points. The sums over the Fermi surface are at 300 K, without spin–orbit coupling. The plasma frequency is Drude's, unscreened. All electrons are taken to have one mean free path λ, which isn't calculated. Correlations that make electrons heavier are left out."], "values": {"plasma_frequency_eV": 2.3, "rms_fermi_velocity_1e5_m_per_s": 3.62, "resistivity_times_mean_free_path_1e-16_ohm_m2": 35.4, "lowest_plasma_frequency_eV": 2.12, "highest_plasma_frequency_eV": 2.44, "resistivity_times_mean_free_path_along_best_axis_1e-16_ohm_m2": 31.3, "resistivity_times_mean_free_path_along_worst_axis_1e-16_ohm_m2": 44.2}, "structure": {"cell": {"a": 9.325, "b": 18.365, "c": 7.915, "beta": 125.81}, "sites": [["Ba", "8f", 0.2392, 0.1822, 0.2489], ["Ba", "8f", 0.2375, 0.053, 0.7379], ["Pt", "4e", 0, 0.0684, 0.25], ["Au", "4e", 0, 0.5688, 0.25]], "relaxed_in": "r²SCAN+rVV10", "starting_structure": "a calculated one from the Alexandria database"}, "ground_state": {"method": "r²SCAN+rVV10", "program": "dft", "energy_above_hull_meV_per_atom": 33, "magnetic_order": "none"}, "notes_on_the_results": {"notes": ["The plasma frequency is 2.44 eV normal to the ab plane, 2.33 along b and 2.12 along a, with a root mean square of 2.30. On their own k-mesh, these sums have 0.71 states per eV and atom at the Fermi level.", "The resistivity times λ is 31.3 × 10⁻¹⁶ Ω m² normal to the ab plane, 33.2 along b and 44.2 along a, with a harmonic mean of 35.4."]}, "run_times": {"this_property": ["r²SCAN+rVV10 single point with band energies, 17 runs (12 atoms, 90 k-points): from 21 s (bands at 48 k-points) to 1.8 min (bands at 1,103 k-points) on 16 vCPUs (AMD EPYC), summing to 18 min.", "BoltzTraP2, band interpolation and Boltzmann transport, 5 runs (12 atoms, 7 bands): from 4 s (123 irreducible k-points) to 30 s (2,206 irreducible k-points) on 4 vCPUs (AMD EPYC), summing to 51 s.", "BoltzTraP2, band interpolation and Boltzmann transport (12 atoms, 7 bands, 6,311 irreducible k-points): 2.0 min on 32 vCPUs (AMD EPYC).", "Together these used 5.9 vCPU-hours."]}}